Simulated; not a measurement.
{"formula": "BaAg2SnTeS3", "space_group": "P1", "property": "Seebeck coefficient against doping and temperature", "of": {"carriers": "holes"}, "method": {"name": "Boltzmann equation at a constant relaxation time, on r²SCAN's bands with spin–orbit coupling and without rVV10", "program": "The DFT code and BoltzTraP2 26.3.1", "known_error": "In our tests on 18 doped crystals with gaps under 1 eV in r²SCAN, it missed 76 measured coefficients by 24 μV/K in the median, and nine in ten by under 100."}, "notes": ["BoltzTraP2 interpolated the bands from 398 k-points that symmetry leaves distinct, and misses further points near the edges by about 1 meV.", "Each mass is that of one parabolic band with as many holes and the same conductivity or Seebeck coefficient. Those are of the holes alone, and count the undoped crystal's own among them.", "The values without an axis are for grains of all orientations side by side. In so low a symmetry the axes are the conductivity's principal ones, which are found anew at each doping and temperature.", "While one sign of carrier conducts, the coefficient depends on how the relaxation time changes with energy, and not on its length. The second set of values has scattering in proportion to the density of states, which in doped crystals missed measurements by more, nearly always falling short, and sometimes had the wrong sign.", "The highest power factor is sought among the dopings of 10¹⁷ to 10²¹ per cm³ that give the coefficient the carriers' own sign, and leave the Fermi level within 0.5 eV of the gap.", "Doping only moves the Fermi level in the static crystal's bands, which is crude at 10²¹ per cm³. Phonon drag and polarons are left out, and whether the crystal can be so doped or so heated isn't calculated.", "The remaining notes are on the crystal's structure and ground state.", "r²SCAN+rVV10 puts Cu's and Ag's filled d levels too high, so such a compound's gap is typically 0.6 to 1.1 eV too narrow, and can close."], "caution": "Some of these results are doubtful; see the notes after them.", "values": {"net_doping_per_cm3": [1e+18, 1e+19, 1e+20, 1e+21], "seebeck_coefficient_microvolt_per_K": {"300 K": [406, 215, 71, null], "600 K": [498, 302, 129, null], "900 K": [466, 356, 174, null]}, "seebeck_coefficient_with_scattering_by_density_of_states_microvolt_per_K": {"300 K": [354, 169, 41, null], "600 K": [443, 249, 83, null], "900 K": [422, 298, 118, null]}, "seebeck_coefficient_by_axis_microvolt_per_K": {"best conducting": {"300 K": [406, 215, 71, null], "600 K": [498, 302, 129, null], "900 K": [485, 356, 173, null]}, "second": {"300 K": [406, 215, 71, null], "600 K": [498, 303, 130, null], "900 K": [453, 359, 178, null]}, "third": {"300 K": [405, 214, 70, null], "600 K": [496, 301, 127, null], "900 K": [432, 354, 171, null]}}, "conductivity_over_relaxation_time_1e18_per_ohm_m_s": {"300 K": [0.059, 0.59, 5.4, null], "600 K": [0.056, 0.56, 5.2, null], "900 K": [0.061, 0.52, 4.9, null]}, "conductivity_over_relaxation_time_by_axis_1e18_per_ohm_m_s": {"best conducting": {"300 K": [0.093, 0.92, 8.5, null], "600 K": [0.087, 0.87, 8.2, null], "900 K": [0.094, 0.81, 7.7, null]}, "second": {"300 K": [0.056, 0.55, 5.1, null], "600 K": [0.052, 0.52, 4.9, null], "900 K": [0.059, 0.49, 4.7, null]}, "third": {"300 K": [0.03, 0.3, 2.7, null], "600 K": [0.028, 0.28, 2.6, null], "900 K": [0.031, 0.26, 2.4, null]}}, "undoped_seebeck_coefficient_microvolt_per_K": {"600 K": -36, "900 K": 100}, "undoped_seebeck_coefficient_with_scattering_by_density_of_states_microvolt_per_K": {"600 K": -122, "900 K": 140}, "undoped_seebeck_coefficient_by_axis_microvolt_per_K": {"best conducting": {"600 K": 34, "900 K": 160}, "second": {"600 K": -44, "900 K": 85}, "third": {"600 K": -183, "900 K": -20}}, "undoped_conductivity_over_relaxation_time_1e18_per_ohm_m_s": {"600 K": 0.001, "900 K": 0.029}, "undoped_conductivity_over_relaxation_time_by_axis_1e18_per_ohm_m_s": {"best conducting": {"600 K": 0.0014, "900 K": 0.042}, "second": {"600 K": 0.001, "900 K": 0.029}, "third": {"600 K": 0.00062, "900 K": 0.017}}, "undoped_carriers_of_each_sign_per_cm3": {"600 K": 8800000000000000.0, "900 K": 3.4e+17}, "fermi_level_below_the_valence_band_top_eV": {"300 K": [-0.06, 0.01, 0.14, null], "600 K": [-0.17, -0.05, 0.13, null], "900 K": [-0.3, -0.12, 0.09, null]}, "conductivity_mass_in_electron_masses": {"300 K": [0.47, 0.48, 0.52, null], "600 K": [0.5, 0.51, 0.54, null], "900 K": [0.54, 0.54, 0.57, null]}, "seebeck_mass_in_electron_masses": {"300 K": [0.5, 0.51, 0.52, null], "600 K": [0.52, 0.52, 0.54, null], "900 K": [0.53, 0.54, 0.55, null]}, "highest_power_factor_over_relaxation_time_1e10_W_per_m_K2_s": {"300 K": 3.2, "600 K": 8.7, "900 K": 16}, "doping_at_that_power_factor_per_cm3": {"300 K": 3e+19, "600 K": 9e+19, "900 K": 2e+20}, "seebeck_coefficient_at_that_power_factor_microvolt_per_K": {"300 K": 130, "600 K": 134, "900 K": 136}, "gap_of_these_bands_eV": 0.82}, "structure": {"cell": {"a": 6.389, "b": 6.461, "c": 6.669, "alpha": 112.55, "beta": 114.4, "gamma": 99.25}, "sites": [["Ag", "1a", 0, 0, 0], ["Ag", "1a", 0.3959, 0.3337, 0.018], ["Ba", "1a", 0.2113, 0.6538, 0.5408], ["Sn", "1a", 0.661, 0.1116, 0.4729], ["Te", "1a", 0.0372, 0.5102, 0.9189], ["S", "1a", 0.2908, 0.143, 0.4709], ["S", "1a", 0.6545, 0.1035, 0.1055], ["S", "1a", 0.7195, 0.7677, 0.5132]], "relaxed_in": "r²SCAN+rVV10", "starting_structure": "a calculated one from the Open Quantum Materials Database"}, "ground_state": {"method": "r²SCAN+rVV10", "program": "dft", "energy_above_hull_meV_per_atom": 56, "magnetic_order": "none"}, "notes_on_the_results": {"notes": ["The undoped crystal's own electrons and holes change the coefficient by 10 μV/K or more up to 10¹⁸ per cm³ at 900 K, and the second set's often at heavier doping and lower temperature too. Those values hang on the gap, and on giving electrons and holes the same relaxation time. r²SCAN usually makes a gap too narrow. HSE06 gives these bands a gap of 1.31 eV.", "The bands have a gap of 0.82 eV, against a gap of 0.83 eV without spin–orbit coupling.", "Within 0.3 eV of their top, the valence bands have maxima at the zone-boundary point k = (0.5, 0.5, −0.5) (one valley). Here k is in the reciprocal axes of the conventional cell. Valleys with a barrier of under 15 meV between them count as one.", "The undoped values hang on the gap, and the coefficient above all on the assumption that electrons and holes have the same relaxation time. At 600 K they hold only for a perfect crystal, since a real one's defects can outnumber so few carriers. At 300 K the gap is too wide for the sums to give them.", "A null Seebeck coefficient at one doping is where the Fermi level would lie over 0.5 eV beyond the gap, which wasn't calculated."]}, "run_times": {"this_property": ["r²SCAN single point, 2 runs (8 atoms): 11 s (4×4×4 k-mesh) and 28 s (180 k-points) on 4 vCPUs (AMD EPYC).", "r²SCAN single point with band energies (8 atoms, 5×5×5 k-mesh, bands at 322 k-points): 27 s on 16 vCPUs (AMD EPYC).", "r²SCAN single point with band energies, 2 runs (8 atoms, 5×5×5 k-mesh): 20 s (bands at 15 k-points) and 21 s (bands at 30 k-points) on 4 vCPUs (AMD EPYC).", "r²SCAN+SOC single point with band energies, 3 runs (8 atoms, 100 k-points): from 64 s (bands at 92 k-points) to 68 s (bands at 152 k-points) on 16 vCPUs, summing to 3.3 min.", "BoltzTraP2, band interpolation and Boltzmann transport (8 atoms, 6 bands, 398 irreducible k-points): 8 s on 4 vCPUs (AMD EPYC).", "BoltzTraP2, band interpolation and search for valleys (8 atoms, 6 bands, 398 irreducible k-points): 5 s on 4 vCPUs (AMD EPYC).", "Together these used 66 vCPU-minutes."]}}